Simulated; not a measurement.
{"formula": "Cs2BeF4", "space_group": "P2_1/c", "property": "relaxed structure and formation energy", "method": {"name": "r²SCAN", "program": "dft", "known_error": "On oxides and halides in our tests, it missed measured formation enthalpies by 0.07 eV per atom and volumes by 1% on average. Its competing phases and elements may have used any of our builds. Put on one zero, their energies agreed within 0.13 meV per atom in nine of ten, but about one magnetic run in fifty ended in another state."}, "notes": ["The hull is built from a list of measured and predicted phases of these elements, in the same method. Most of those were relaxed by a learned potential and then loosely by DFT, which in a few left the potential's cell as it was.", "A label such as Cs1 counts that element's sites, in the structure's order.", "The formation energy is relative to bcc Cs, hcp Be and F₂ molecules.", "The gap of a halide in r²SCAN is typically 25 to 35% too narrow, by our tests."], "caution": "Some of these results are doubtful; see the notes after them.", "structure": {"cell": {"a": 6, "b": 9.622, "c": 11.368, "beta": 119.51}, "sites": [["Cs", "4e", 0.1377, 0.1612, 0.4116], ["Cs", "4e", 0.4173, -0.0364, 0.1858], ["Be", "4e", 0.1757, 0.7171, 0.9063], ["F", "4e", 0.0264, 0.6589, 0.4213], ["F", "4e", -0.0186, 0.6165, 0.7962], ["F", "4e", 0.3232, 0.6384, 0.0444], ["F", "4e", 0.3689, 0.7301, 0.3625]], "relaxed_in": "r²SCAN", "before_relaxation": {"source": "a guess, made by putting other elements into another crystal's structure, and relaxing or resizing it with learned potentials", "space_group": "P2_1/c", "cell": {"a": 6.732, "b": 9.698, "c": 10.876, "beta": 119.23}, "sites": [["Cs", "4e", 0.11, 0.1479, 0.3899], ["Cs", "4e", 0.369, 0.0081, 0.1532], ["Be", "4e", 0.2452, 0.7135, 0.947], ["F", "4e", 0.0421, 0.6902, 0.4255], ["F", "4e", 0.1793, 0.634, 0.809], ["F", "4e", 0.2947, 0.6096, 0.0676], ["F", "4e", 0.458, 0.6948, 0.4867]]}}, "values": {"formation_energy_eV_per_atom": -3.289, "energy_above_hull_meV_per_atom": 23, "cohesive_energy_eV_per_atom": 4.53, "band_gap_eV": 7.3, "gap_is_direct": true, "least_direct_gap_eV": 7.3, "density_g_per_cm3": 4.08, "volume_Å3_per_atom": 20.4, "magnetic_order": "none", "dimensions_of_bonding": 3, "is_polar": false, "nearest_neighbours_Å": {"Be–F": 1.55, "Cs–F": 2.92}, "neighbours": {"Cs1": "9 F at 2.92 to 3.41 Å and 2 Be at 3.36 and 3.46 Å [1 more F at 3.75 Å]", "Cs2": "8 F at 2.98 to 3.50 Å [1 more F at 4.00 Å]", "Be": "4 F (1 at 1.55, 2 at 1.56 and 1 at 1.57 Å) [BeF₄ tetrahedron]", "F1 and F4": "1 Be at 1.55 to 1.56 Å and 4 Cs at 2.98 to 3.41 Å", "F2": "1 Be at 1.56 Å and 4 Cs (3 at 2.92 to 3.07 and 1 at 3.50 Å)", "F3": "1 Be at 1.57 Å and 5 Cs at 3.03 to 3.44 Å"}, "lowest_mixture_of_other_formulas": [{"formula": "Cs3BeF5", "space_group": "I4/mcm", "share_of_atoms": 0.643, "formation_energy_eV_per_atom": -3.211, "structure_is_by_analogy": true}, {"formula": "CsBeF3", "space_group": "Pnma", "share_of_atoms": 0.357, "formation_energy_eV_per_atom": -3.383, "structure_is_from": "the Materials Project"}], "energy_above_that_mixture_meV_per_atom": -16}, "notes_on_the_results": {"notes": ["DFT reaches this structure both by itself and after a learned potential has taken the relaxation's first steps. No distortion of lower symmetry was looked for, except any that an order of spins or orbitals brings, so the crystal may be unstable against one.", "The crystal's relaxation moved far from the starting structure.", "The crystal lies 23 meV per atom above another structure of this formula, one from the Materials Project in space group Pnma. That structure has a formation energy of −3.312 eV per atom and 19.0 Å³ per atom, and is listed with 28 atoms in its primitive cell. On its own mesh of k-points, that structure's gap is 7.9 eV in r²SCAN. The Materials Project or the COD lists a sample in that space group.", "No moments survive from a start with parallel spins.", "The band gap is direct, at Γ."]}, "run_times": {"relaxation_and_ground_state": ["The learned potential PET-MAD, first guess at the structure, which DFT may not use (28 atoms): 18 s on 4 vCPUs (AMD EPYC).", "r²SCAN single point, 3 runs (28 atoms): from 8 s (16 k-points, spin-polarised) to 20 s (72 k-points) on 16 vCPUs, summing to 36 s.", "r²SCAN relaxation, 3 runs (28 atoms): from 8 s (12 k-points, 2 steps) to 24 s (12 k-points, 10 steps) on 16 vCPUs, summing to 43 s.", "r²SCAN single point with band energies (28 atoms, 16 k-points, bands at 68 k-points): 15 s on 16 vCPUs (AMD EPYC).", "r²SCAN single point with band energies (28 atoms, 16 k-points, bands at 5 k-points): 23 s on 4 vCPUs (Intel Xeon).", "Together these used 28 vCPU-minutes."]}}